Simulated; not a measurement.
{"formula": "NaInGeTe4", "space_group": "I-4", "property": "spin–orbit splittings at the band edges", "method": {"name": "r²SCAN with spin–orbit coupling", "program": "dft", "known_error": "In our tests on 11 semiconductors with no atom heavier than tellurium, r²SCAN's split-off energies were typically 5% under the measured ones (in Carrier and Wei, arXiv:cond-mat/0403409), while its gaps are usually too narrow, and its spin splittings have had only one test against measurement (Sakano et al., arXiv:1205.3005)."}, "notes": ["The bands, and so the gap, were made self-consistent with spin–orbit coupling, with no atom moved.", "Coordinates of k are in the reciprocal axes of the conventional cell.", "The remaining notes are on the crystal's structure and ground state.", "Without spin–orbit coupling, a narrow gap in r²SCAN+rVV10 of a compound of Sb, Te, Hg or Tl can be too wide as well as too narrow.", "With spin–orbit coupling a gap in r²SCAN+rVV10 is usually too narrow, so it needn't be nearer the real one than the gap without."], "values": {"r²SCAN_gap_without_the_coupling_eV": 1.16, "r²SCAN_gap_with_the_coupling_eV": 0.95, "valence_top_at": "near k = (0.1, 0.02, 0)", "conduction_bottom_at": "zone-boundary point k = (0, 0, 1)", "valence_spin_splitting_meV": 120, "valence_spin_splitting_coefficient_α_eV_Å": 0.5, "conduction_spin_splitting_meV": 0, "conduction_spin_splitting_coefficient_α_eV_Å": 0.14}, "structure": {"cell": {"a": 6.88, "c": 10.303}, "sites": [["Na", "2a", 0, 0, 0], ["In", "2c", 0, 0.5, 0.25], ["Ge", "2b", 0, 0, 0.5], ["Te", "8g", 0.2032, 0.2329, 0.6427]], "relaxed_in": "r²SCAN+rVV10", "starting_structure": "a calculated one, made by putting other elements into a structure from the Materials Project or the Crystallography Open Database and relaxing it with the learned potential PET-OMat"}, "ground_state": {"method": "r²SCAN+rVV10", "program": "dft", "energy_above_hull_meV_per_atom": 31, "magnetic_order": "none"}, "notes_on_the_results": {"notes": ["Without the coupling, neither edge is a threefold level that lies clear of the other bands, so no split-off energy is given.", "Spins at the valence edge: the band's two branches lie 124 meV apart. The edge lies 0.097 Å⁻¹ from Γ, where time reversal makes them meet, and 26 meV higher than the band there. Near Γ they part by 2αk, with a linear coefficient α of 0.50 eV Å across [0 0 1] and next to nothing along it. The spins turn the opposite way to k as k goes round the point, in Dresselhaus's pattern. Their component along any one axis makes up at most 50% of their squared length, with each direction of k weighted by its splitting squared. Rashba's pattern makes up 0% of the spins' squared length, with the same weights.", "Spins at the conduction edge: the band's two branches lie within 1 meV of each other. Near the zone-boundary point k = (0, 0, 1) they part by 2αk, with a linear coefficient α of 0.14 eV Å across [0 0 1] and next to nothing along it. The spins turn the opposite way to k as k goes round the point, in Dresselhaus's pattern. Their component along any one axis makes up at most 50% of their squared length, with each direction of k weighted by its splitting squared. Rashba's pattern makes up 0% of the spins' squared length, with the same weights."]}, "run_times": {"this_property": ["r²SCAN single point, 2 runs (7 atoms): 12 s (4×4×4 k-mesh) and 19 s (200 k-points) on 4 vCPUs (Intel Xeon).", "r²SCAN single point with band energies, 3 runs (7 atoms, 4×4×4 k-mesh): from 15 s (bands at 12 k-points) to 23 s (bands at 53 k-points) on 4 vCPUs (Intel Xeon), summing to 55 s.", "r²SCAN+SOC single point with band energies (7 atoms, 4×4×4 k-mesh, with a search for the band edges over many further k-points): 46 s on 16 vCPUs (Intel Xeon).", "Together these used 18 vCPU-minutes."]}}